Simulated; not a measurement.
{"formula": "Ca12Al14O33", "space_group": "I-4", "property": "relaxed structure and ground state", "method": {"name": "revPBE+D3", "program": "dft", "in_general": "The crystal is relaxed with density functional theory in a plane-wave PAW code, using revPBE+D3, with spin. That is revPBE, a GGA functional, with the D3(BJ) correction for dispersion forces. DFT starts from a learned potential's guess (PET-MAD or PET-OMat) where that lies near the starting structure, and from the starting structure too where the guess goes far. A few collinear magnetic orders are tried wherever a moment survives, and the relaxation keeps the starting symmetry unless such an order lowers it. All this is at 0 K, for perfectly ordered crystals, without zero-point energy, spin–orbit coupling or a Hubbard U.", "caveats": ["The real crystal has an extra oxide ion in a sixth of its cages, at random. This is an ordered model of it."]}, "values": {"volume_Å3_per_atom": 14.67, "density_g_per_cm3": 2.66, "formation_energy_eV_per_atom": -2.975, "band_gap_eV": 2.22, "least_direct_gap_eV": 2.22, "magnetic_order": "none"}, "structure": {"cell": {"a": 12.037, "c": 11.948}, "sites": [["Ca", "4e", 0, 0, 0.3227], ["Ca", "4f", 0, 0.5, 0.5164], ["Ca", "8g", 0.1092, 0.247, 0.1221], ["Ca", "8g", 0.1369, 0.7545, 0.6233], ["Al", "2a", 0, 0, 0], ["Al", "2c", 0, 0.5, 0.25], ["Al", "8g", 0.0163, 0.7688, 0.8566], ["Al", "8g", 0.0183, 0.7304, 0.3923], ["Al", "8g", 0.1259, 0.2504, 0.626], ["O", "2b", 0, 0, 0.5], ["O", "8g", 0.0362, 0.1897, 0.7237], ["O", "8g", 0.0378, 0.309, 0.5248], ["O", "8g", 0.0596, 0.597, 0.3408], ["O", "8g", 0.0609, 0.8922, 0.9223], ["O", "8g", 0.068, 0.3187, 0.9363], ["O", "8g", 0.0691, 0.1939, 0.306], ["O", "8g", 0.1464, 0.7098, 0.8138], ["O", "8g", 0.1542, 0.7792, 0.4285]], "relaxed_in": "revPBE+D3", "starting_structure": "a calculated one from the Alexandria database", "before_relaxation": {"space_group": "I-4", "cell": {"a": 12.117, "c": 12.015}, "sites": [["Ca", "4e", 0, 0, 0.3227], ["Ca", "4f", 0, 0.5, 0.5141], ["Ca", "8g", 0.1116, 0.2468, 0.1232], ["Ca", "8g", 0.1354, 0.7535, 0.6234], ["Al", "2a", 0, 0, 0], ["Al", "2c", 0, 0.5, 0.25], ["Al", "8g", 0.0167, 0.7694, 0.857], ["Al", "8g", 0.0179, 0.7304, 0.3927], ["Al", "8g", 0.1258, 0.2504, 0.6257], ["O", "2b", 0, 0, 0.5], ["O", "8g", 0.0352, 0.1921, 0.7234], ["O", "8g", 0.037, 0.3082, 0.5253], ["O", "8g", 0.0578, 0.5972, 0.3412], ["O", "8g", 0.0599, 0.8933, 0.9209], ["O", "8g", 0.0672, 0.3179, 0.9366], ["O", "8g", 0.0697, 0.1941, 0.3074], ["O", "8g", 0.1475, 0.7116, 0.8161], ["O", "8g", 0.1533, 0.7797, 0.4272]]}}, "notes_on_the_results": {"notes": ["Relaxed Ca₁₂Al₁₄O₃₃: space group I-4, 59 atoms in the primitive cell, 14.67 Å³ per atom, 2.66 g/cm³", "Neighbours: Ca1 has 5 O (1 at 2.12, 2 at 2.39 and 2 at 2.49 Å) [distorted CaO₅ square pyramid; 2 more O at 3.28 Å]. Ca2, Ca3 and Ca4 have 6 O at 2.30 to 2.61 Å [distorted CaO₆ trigonal prism]. Al1, Al2, Al3 and Al5 have 4 O at 1.75 to 1.79 Å [AlO₄ tetrahedron, angles 100 to 117°]. Al4 has 4 O (1 at 1.73, 1 at 1.78 and 2 at 1.79 Å) [AlO₄ tetrahedron, angles 97 to 122°]. O1 has 2 Ca at 2.12 Å (180° apart). O2, O3, O4, O8 and O9 have 2 Al at 1.75 to 1.79 Å (134 to 137° apart) and 2 Ca at 2.34 to 2.61 Å. O5 has 2 Al at 1.76 Å (137° apart) and 1 Ca at 2.30 Å. O6 and O7 have 1 Al at 1.73 to 1.75 Å and 3 Ca at 2.34 to 2.49 Å. The shortest Ca–Al distance is 3.12 Å, Al–Al 3.25 Å and Ca–Ca 3.44 Å.", "Formation energy: −2.975 eV per atom, from fcc Ca (space group Fm-3m), fcc Al (space group Fm-3m) and O₂ molecules.", "Magnetism: no moments survive from a start with parallel spins.", "Band gap (revPBE+D3): 2.22 eV, direct, at Γ."]}, "run_times": {"this_calculation": ["The learned potential PET-MAD, first guess at the structure, which DFT may not use (59 atoms): 22 s on 4 vCPUs (AMD EPYC).", "revPBE+D3 single point, 2 runs (59 atoms): 14 s (45 k-points) and 33 s (16 k-points, spin-polarised) on 16 vCPUs.", "revPBE+D3 relaxation (59 atoms, 16 k-points, 5 steps): 25 s on 16 vCPUs (AMD EPYC).", "revPBE+D3 single point with band energies, 2 runs (59 atoms, 16 k-points): 11 s (bands at 3 k-points) and 15 s (bands at 14 k-points) on 16 vCPUs (AMD EPYC).", "s-dftd3, D3 dispersion energies at several volumes (59 atoms): 1 s on 4 vCPUs (AMD EPYC).", "Together these used 28 vCPU-minutes."]}}